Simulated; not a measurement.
{"property": "charge levels of a point defect", "host": "zinc-blende AlAs", "formula": "AlAs", "space_group": "F-43m", "defect": "a vacancy of Al", "symbol": "v_Al", "method": "The defects' values and the gaps are calculated by DFT, and not measured. The main ones are the hybrid HSE06's, with r²SCAN's beside them where those were obtained. The program is the DFT code (and for some runs version 0.2.0), a plane-wave PAW code, at 420 eV, with one mean-value k-point in each supercell. In every functional the cell is held at r²SCAN's lattice, and the host's sites and the distances between them are r²SCAN's. At each charge r²SCAN relaxed many starts in the small cell (sites, bonds made or broken, spins and random moves), and the best of those in the main cell. HSE06 then relaxed the best few at the charges that might be stable, with further starts where a carrier might settle on one atom. In the main cell the lowest states' energies add r²SCAN's change from that k-point to a 2×2×2 mesh. Charged cells have Kumagai and Oba's correction (Phys. Rev. B 89, 195205), by our own code, with the static permittivity. Band edges are the perfect crystal's in the same functional, a hybrid's from a coarse mesh plus r²SCAN's change to a fine one, and they aren't shifted to the measured gap. As a check of the size, r²SCAN's lowest structures were relaxed again in the large cell. There is no spin–orbit coupling, dispersion term or vibrational energy. Each run's spin is collinear and fixed. Open shells with no net spin were tried only on dangling bonds in a covalent crystal, or where some moments had turned over by themselves. Holes on separate anions were mostly tried only with parallel spins, so their net spin is undecided.", "known_error": "Against 60 measured levels of pairs, most of them in Si and none a deep one in an oxide, this method's HSE06 missed by 0.09 eV on average and by at most 0.42, so close levels or spins may be in the wrong order, and 14 of the 60 came out metastable or at or beyond a band's edge. Against 18 measured binding energies HSE06 missed by 0.21 eV on average and by at most 0.74, nearly always binding too strongly. Other functionals' values weren't checked against measurements. Levels in wide-gap oxides and nitrides are probably less sure, since they move with the share of exact exchange. The large cell moved about 95% of r²SCAN's levels and bindings by 0.09 eV or less, though it tends to move a layered host's further. Searching 61 defects again, with three times the random moves, found a lower state in HSE06 for 5 of them, by 0.2 to 0.5 eV, and at 7 of 183 stable charges.", "definitions": "Each charge has the lowest sites, shape and spin that were found for it, so a level may join states on unlike sites. Levels are thermodynamic. Stable charges, structures and unlabelled values are HSE06's. A level at or just beyond an edge is of a localised state, and may lie inside the real gap, above all where HSE06's is too narrow. Another functional's values are for the same charges, from its own valence band, and may lie outside its own gap. They're left out where no such state was obtained in it, or its lowest isn't counted. A state isn't counted if a carrier has over 30% of its weight spread on the far half of the atoms, so shallow, hydrogen-like levels are missing, and such a donor or acceptor shows as charged across the gap. Nor is one in which the host breaks down at an extreme charge, by joining its anions with more holes than the parts bring or by further atoms leaving their sites, though most that have a milder charge's shape do count, as do most pairs with v_O at +2. Such states weren't searched in full. A state's energy is its cell's less the perfect cell's, with its electrons exchanged at the valence band's top and no reservoir for its atoms. Its nearest atoms are in Å from its middle. An atom's moment is the spin in its share of the cell, which can be a neighbour's dangling bond's. A small v is a vacancy.", "notes_with_values_in_HSE06_unless_they_name_another_method": ["Some of these results are doubtful; see the notes after them."], "band_gap_eV": {"HSE06": 2.09, "r2SCAN": 1.82}, "stable_charges_in_HSE06": [1, 0, -1, -2, -3], "charge_transition_levels": [{"transition": "(+1/0)", "above_valence_band_eV": {"HSE06": 0.08, "r2SCAN": -0.07}, "below_conduction_band_in_HSE06_eV": 2.01}, {"transition": "(0/-1)", "above_valence_band_eV": {"HSE06": 0.74, "r2SCAN": 0.57, "r2SCAN_in_the_large_cell": 0.56}, "below_conduction_band_in_HSE06_eV": 1.35}, {"transition": "(-1/-2)", "above_valence_band_eV": {"HSE06": 1.05, "r2SCAN": 0.87, "r2SCAN_in_the_large_cell": 0.88}, "below_conduction_band_in_HSE06_eV": 1.04}, {"transition": "(-2/-3)", "above_valence_band_eV": {"HSE06": 1.38, "r2SCAN": 1.2, "r2SCAN_in_the_large_cell": 1.19}, "below_conduction_band_in_HSE06_eV": 0.72}], "states": [{"method": "HSE06, with r²SCAN's change to the finer mesh in its energy", "charge": 1, "stable_for_fermi_levels_eV": [0.0, 0.08], "net_spin_μB": 0, "structure": "A 4-fold site of Al is empty. Its largest moments, in μB, are 0.67 on As, -0.64 on As, -0.64 on As and 0.62 on As. With opposed moments it may be a broken-symmetry stand-in, in which case the true spin state and the gaps to other spins may differ.", "energy_eV": {"HSE06": 542.563}, "of_which_Kumagai_Oba_correction_eV": 0.057, "nearest_atoms": ["As 1.50 -1.50 -1.47", "As -1.50 -1.51 1.47", "As 1.51 1.50 1.48", "As -1.51 1.51 -1.49"], "next_state_found": {"method": "HSE06, with r²SCAN's change to the finer mesh in its energy", "higher_by_eV": {"HSE06": 0.05}, "net_spin_μB": 2, "structure": "A 4-fold site of Al is empty. Its largest moments, in μB, are 0.68 on As, 0.65 on As, 0.65 on As and -0.53 on As. With opposed moments it may be a broken-symmetry stand-in, in which case the true spin state and the gaps to other spins may differ."}}, {"method": "HSE06, with r²SCAN's change to the finer mesh in its energy", "charge": 0, "stable_for_fermi_levels_eV": [0.08, 0.74], "net_spin_μB": 3, "structure": "A 4-fold site of Al is empty. Its largest moments, in μB, are 0.59 on As, 0.51 on As, 0.51 on As and 0.50 on As.", "energy_eV": {"HSE06": 542.641}, "of_which_Kumagai_Oba_correction_eV": 0, "nearest_atoms": ["As -1.38 -1.38 1.38", "As 1.38 -1.39 -1.38", "As 1.38 1.38 1.38", "As -1.42 1.42 -1.43"], "next_state_found": {"method": "HSE06, with r²SCAN's change to the finer mesh in its energy", "higher_by_eV": {"HSE06": 0.09}, "net_spin_μB": 1, "structure": "A 4-fold site of Al is empty. Its largest moments, in μB, are -0.69 on As, 0.44 on As, 0.43 on As and 0.43 on As. With opposed moments it may be a broken-symmetry stand-in, in which case the true spin state and the gaps to other spins may differ."}}, {"method": "HSE06, with r²SCAN's change to the finer mesh in its energy", "charge": -1, "stable_for_fermi_levels_eV": [0.74, 1.05], "net_spin_μB": 2, "structure": "A 4-fold site of Al is empty. Its largest moments, in μB, are 0.61 on As, 0.61 on As and 0.13 on As.", "energy_eV": {"HSE06": 543.382}, "of_which_Kumagai_Oba_correction_eV": 0.161, "nearest_atoms": ["As -1.29 1.29 -1.23", "As 1.30 -1.30 -1.21", "As -1.44 -1.46 1.44", "As 1.46 1.44 1.44"], "next_state_found": {"method": "HSE06, with r²SCAN's change to the finer mesh in its energy", "higher_by_eV": {"HSE06": 0.01}, "net_spin_μB": 0, "structure": "A 4-fold site of Al is empty. Its largest moments, in μB, are 0.64 on As and -0.64 on As. With opposed moments it may be a broken-symmetry stand-in, in which case the true spin state and the gaps to other spins may differ."}}, {"method": "HSE06, with r²SCAN's change to the finer mesh in its energy", "charge": -2, "stable_for_fermi_levels_eV": [1.05, 1.38], "net_spin_μB": 1, "structure": "A 4-fold site of Al is empty. Its largest moments, in μB, are 0.63 on As.", "energy_eV": {"HSE06": 544.431}, "of_which_Kumagai_Oba_correction_eV": 0.541, "nearest_atoms": ["As -1.31 1.26 -1.26", "As 1.26 -1.32 -1.27", "As 1.26 1.27 1.32", "As -1.45 -1.45 1.45"], "next_state_found": {"method": "HSE06, with r²SCAN's change to the finer mesh in its energy", "higher_by_eV": {"HSE06": 0.06}, "net_spin_μB": 1, "structure": "A 4-fold site of Al is empty. Its largest moments, in μB, are 0.34 on As and 0.31 on As."}}, {"method": "HSE06, with r²SCAN's change to the finer mesh in its energy", "charge": -3, "stable_for_fermi_levels_eV": [1.38, 2.09], "net_spin_μB": 0, "structure": "A 4-fold site of Al is empty.", "energy_eV": {"HSE06": 545.807}, "of_which_Kumagai_Oba_correction_eV": 1.14, "nearest_atoms": ["As -1.28 1.28 -1.28", "As -1.29 -1.28 1.28", "As 1.29 -1.29 -1.29", "As 1.28 1.29 1.29"]}], "search": {"charges_tried": [-5, -4, -3, -2, -1, 0, 1, 2, 3], "r2SCAN_relaxations_in_the_small_cell": 464, "r2SCAN_relaxations_in_the_main_cell": 72, "HSE06_relaxations": 18}, "host_crystal": {"lattice": "relaxed in r²SCAN", "primitive_cell_Å": ["2.8390 -2.8390 0.0000", "-2.8390 0.0000 -2.8389", "2.8390 2.8390 0.0000"], "atoms_Å": ["Al 0.0000 0.0000 0.0000", "As 1.4195 -1.4195 -1.4195"], "static_permittivity_in_r2SCAN_xx_yy_zz": [10.2, 10.2, 10.2], "supercells": {"small": {"atoms": 64, "nearest_image_Å": 11.4}, "main": {"atoms": 216, "nearest_image_Å": 17.0, "matrix": [[-3, -6, -3], [-3, 0, 3], [-3, 0, -3]], "k_point": [0.23, -0.23, -0.25]}, "large": {"atoms": 512, "nearest_image_Å": 22.7}}}, "notes_on_the_results": {"notes_with_values_in_HSE06_unless_they_name_another_method": ["v_Al(+1) is metastable: in r²SCAN the same atoms are 0.49 eV lower as another defect, which isn't counted and wasn't itself searched. There: One As lies on a 4-fold site of Al, with 3 As at 2.49 Å. A 4-fold site of As is empty, 2.35 Å from the As.", "v_Al(+1) has another spin within 0.1 eV, so its spin is undecided.", "v_Al(0) has another spin within 0.1 eV, so its spin is undecided.", "v_Al(-1) has another spin within 0.1 eV, so its spin is undecided.", "In r²SCAN, at some Fermi levels, the atoms of v_Al are lower as another defect of charge +3, which isn't counted. There: One As lies on a 4-fold site of Al, with 3 As at 2.49 Å. A 4-fold site of As is empty, 2.28 Å from the As."]}, "run_times": ["search of many r²SCAN relaxations, four at a time, in the small cell, 9 runs (63 atoms): 804 to 2,735 s each on 16 vCPUs (AMD EPYC).", "r²SCAN relaxation, in the main cell, 73 runs: 5 to 18 s each on one H100.", "HSE06 band edges, in the primitive cell (2 atoms): 7 s on 32 vCPUs (AMD EPYC).", "r²SCAN band edges, in the primitive cell, 2 runs (2 atoms): 5 to 24 s each on 32 vCPUs (AMD EPYC).", "HSE06 relaxation, in the main cell, 19 runs: 11 to 82 s each on one H100.", "r²SCAN single point, in the main cell on 2×2×2 k-points, 20 runs: 8 to 19 s each on one H100.", "r²SCAN single point, in the main cell, 10 runs: 4 to 7 s each on one H100.", "r²SCAN relaxation, in the large cell, 6 runs: 11 to 37 s each on one H100."]}